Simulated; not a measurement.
{"fragment": "AlI3", "formula": "AlI3", "covered_by": "I*, 8 in the cell, or 5.7 a nm²", "face": "Al₃Ta(110)", "about": "Part of a network of reactions for the thermal atomic layer deposition of Al3Ta on itself. The slab was cut from the crystal at rev-vdW-DF2's lattice (a = 3.846, c = 8.550 Å), and is 8.1 Å thick, with its lowest 57% of atoms held and Al outermost. In rev-vdW-DF2 it had the lowest surface energy of 23 endings of 9 low-index faces that aren't polar, each in its smallest cell, at chemical potentials midway between those of the film's equilibria with its two neighbouring solids. In rev-vdW-DF2's tests of this slab with Cl, CO and an adatom, a finer k-mesh than the energies' moved an energy of adsorption by up to 0.01 eV (0.7%), a wider cell (where the site was the same) by 0.01 eV (0.6%), and more held layers by 0.04 eV (2.3%), where the percentages are of those energies' mean size.", "method": "Plane-wave PAW DFT in our DFT code. rev-vdW-DF2 made the structures and vibrations, from starts that learned potentials proposed, and r²SCAN+rVV10, optB88-vdW and RPBE are single points on those structures. optB88-vdW is close kin to rev-vdW-DF2, so their agreement shows little. RPBE has no dispersion, so it binds large fragments too weakly, to the slab and to each other. A star marks what is adsorbed. Energies are electronic, with no zero-point energy unless they say so. PET-MAD ran with D3 dispersion. The slab is Al66Ta18, with its lowest 48 atoms held, in a cell of 1.40 nm² by 30 Å, with a dipole correction. Its k-mesh is 2×2 shifted for structures and 3×3 for energies, which are extrapolated from a Gaussian smearing of 0.2 eV. Each energy had a search for lower electronic states. rev-vdW-DF2's also tested for a magnet, and the other methods have spin only where it found one. In a bond or a structure the slab's atoms are marked (s) and the layer's (l), and z is from the slab's highest atom under the layer alone. Atoms count as bonded within 1.22 times the sum of their covalent radii plus 0.1 Å, and hollows of different stacking aren't told apart. Wavenumbers are with the slab held still, so by the reduced mass the stretch of a bond to one of its atoms is too low, by up to about half where that atom is much the lighter. The layer is held still too, so the stretch of a heavy atom's bond to one of its light atoms can be several times too low. The layer's copies are spectators, and whatever the equation names is added to them. Every structure has that same count, which stay whole on the slab but are arranged anew, and its energy is taken against the layer alone, as its own search arranged it, which needn't be the lowest way. What is added can squeeze the spectators into the rest of a small cell, which can cost more than on a wide face at this coverage. Only a metal atom that is added, bare or in a complex, may bond to spectators, and not if one of its ligands is their like. Any other bond to one counts as another species, and so as another step. Whether such a layer would form, or last at a process's temperature, isn't tested here.", "the_layer_alone_in_rev-vdW-DF2": {"copies_by_their_bonds": {"I to 2 Al": 4, "I to 2 Al and 1 Ta": 2, "I to 1 Al": 2}}, "known_errors": ["Against 9 binding energies of H, O and small molecules on Ru, Rh and Ir, derived from measurements, the mean absolute error was 0.33 eV (29% of the mean size) in rev-vdW-DF2, 0.49 (43%) in r²SCAN+rVV10, 0.33 (29%) in optB88-vdW and 0.29 (25%) in RPBE. In rev-vdW-DF2, all of them were too strong. RPBE's error is mostly that of NH₃ and two alkanes, which it binds too weakly or not at all. In rev-vdW-DF2, 7 differences between them of over 0.2 eV (0.61 on average) were 25% off, and 100% had the right sign. So rev-vdW-DF2 missed our pass mark (0.2 eV and 25%, with differences under 50% off and 85% right in sign). Trends between faces are barely tested. No measured case had a halogen, a precursor or a large ligand, or was on Mo or a compound.", "In all 26 whole reactions that were checked against tabulated enthalpies (of metal halides, carbonyls and RuO₄), all four methods put the way from the gaseous precursor to the film too far uphill, by a mean 1.6 to 1.9 eV a molecule (47% to 57% of the mean size). Their spread doesn't show this error, and how it's shared among the steps is unknown.", "That check is of clean faces. Among spectators only two values were checked, water's binding among O on Ru and CO's barrier to burning among O on Rh (with 0.44 of a layer, against the measured 0.5), and the mean absolute error was 0.18 eV (20% of the mean size) in rev-vdW-DF2, 0.33 (37%) in r²SCAN+rVV10, 0.18 (21%) in optB88-vdW and 0.27 (30%) in RPBE. These are too few for a pass.", "A lower arrangement may exist. A fragment that is no step's reactant has seldom had such a start.", "Of 161 random states and tops on covered faces, a search twice as long from another seed found one lower by over 0.1 eV for 29 (18%), by 1.12 eV at most, and only a higher one for 25. It found one for 1 of the 2 that had none.", "In 14 random cases with no spin in the narrower cells, VASP's r²SCAN+rVV10 gave the saddles' heights over their two ends within 0.008 eV of this program's on average (1.0% of their mean size), and 0.04 eV at worst."], "search": "The learned potential PET-MAD relaxed 56 starts, and then 32 changes to the lowest. The starts brought the free molecule down onto the layer or into a hole in it, or took its poses from the clean face, so a lower form may lie behind a barrier. Some were set aside, as it bonded to a spectator (22 starts); one of the slab's atoms left its site (4 starts); a spectator rose out of contact with the slab (2 starts). Another learned potential relaxed the lowest again. DFT relaxed 5 of the proposed structures.", "reaction": "AlI3(g) → AlI3*", "its_energy_eV": {"covered": {"rev-vdW-DF2": -0.05, "r²SCAN+rVV10": -0.1, "optB88-vdW": 0.11, "RPBE": 2.21, "range": "2.31 eV, 374% of their mean size (0.21 eV without RPBE)", "signs": "differ"}, "clean": {"rev-vdW-DF2": -2.66, "r²SCAN+rVV10": -2.75, "optB88-vdW": -2.6, "RPBE": -1.57}}, "rise_from_the_clean_face_eV": {"rev-vdW-DF2": 2.61, "r²SCAN+rVV10": 2.65, "optB88-vdW": 2.71, "RPBE": 3.78, "range": "1.17 eV, 40% of their mean size (0.10 eV without RPBE)", "signs": "agree"}, "in_rev-vdW-DF2": {"bonded": "Al to 2 Al and 1 Ta; I to 1 Al", "bonded_on_the_clean_face": "Al to 4 Al and 1 Ta; I to 2 Al; I to 1 Al (×2)", "bonds_to_the_slab_Å": {"Al1–Ta(s)": [2.97], "Al1–Al(s)": [3.01, 3.14], "I2–Al(s)": [2.7]}, "own_bonds_Å": {"Al1–I2": 2.76, "Al1–I3": 2.63, "Al1–I4": 2.6}, "bader_charge_e": -0.64, "bader_charges_e": {"Al1": 1.36, "I2": -0.68, "I3": -0.67, "I4": -0.65}, "work_function_eV": {"the_layer_alone": 5.06, "with_it": 5.15}, "to_the_nearest_spectators_Å": ["I4–I(l) 3.56", "I3–I(l) 3.65", "I3–I(l) 3.71"], "structure_Å": "Al1 0.00 0.00 1.60; I2 0.87 -2.48 2.46; I3 -2.33 0.07 2.83; I4 1.40 1.12 3.49; Ta(s) 0.15 0.09 -1.37; Al(s) -1.12 2.20 -0.34; Al(s) -1.15 -2.02 -0.31; Al(s) 1.56 -2.16 -0.13; I(l) 1.88 4.04 1.52; I(l) -2.66 -3.31 1.48; I(l) -2.30 3.55 1.53"}, "doubts": ["Some of these results are doubtful; see the notes after them."], "notes_on_the_results": {"doubts": ["In rev-vdW-DF2 4 of 5 starts of AlI3* didn't stay as they were. The lowest of those bonded to a spectator, or changed or pushed off one, 1.13 eV below the given state, which may be short-lived."]}, "run_times": ["a search for a fragment's layers with the learned potential PET-MAD (102 atoms): 1,970 s on 16 vCPUs (AMD EPYC).", "anneals by molecular dynamics, and relaxations with a learned potential, and not DFT (92 atoms): 148 s on one shared H100.", "relaxations with a learned potential, and not DFT, 2 runs (92 to 96 atoms): 1 to 2 s each on one shared H100.", "rev-vdW-DF2 relaxation of a slab in our DFT code, 10 runs (92 to 96 atoms): 88 to 352 s each on 16 vCPUs (AMD EPYC, Intel Xeon).", "rev-vdW-DF2 single point on a slab in our DFT code, with a search for lower electronic states, 4 runs (92 to 96 atoms): 128 to 348 s each on 16 vCPUs (AMD EPYC, Intel Xeon).", "a search for a fragment's poses with the learned potential PET-MAD (88 atoms): 657 s on 16 vCPUs (AMD EPYC).", "a search for a fragment's poses among spectators with the learned potential PET-MAD (96 atoms): 627 s on 16 vCPUs (Intel Xeon).", "r²SCAN+rVV10 single point on a slab in our DFT code, with a search for lower electronic states, 2 runs (92 to 96 atoms): 185 to 449 s each on 16 vCPUs (AMD EPYC, Intel Xeon).", "optB88-vdW single point on a slab in our DFT code, with a search for lower electronic states, 2 runs (92 to 96 atoms): 236 to 257 s each on 16 vCPUs (Intel Xeon).", "RPBE single point on a slab in our DFT code, with a search for lower electronic states, 2 runs (92 to 96 atoms): 68 to 86 s each on 16 vCPUs (AMD EPYC, Intel Xeon).", "rev-vdW-DF2 force constants of an adsorbate by finite differences in our DFT code (96 atoms): 356 s on 16 vCPUs (AMD EPYC)."]}